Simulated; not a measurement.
{"formula": "BaSrMgZn", "space_group": "F-43m", "property": "optical response and colour of a metal", "method": {"name": "r²SCAN", "program": "dft", "known_error": "In our tests on 21 metals, its reflectance near 633 nm missed the measured one by 4 percentage points in the median, but by 19 to 28 in copper, TiN and AuAl₂, and in an earlier test by 38 in VN."}, "notes": ["The spectrum is that of independent particles, without local fields or spin–orbit coupling. The free electrons' damping isn't calculated, but taken as 0.1 eV. The transitions between bands are smeared by 0.1 eV, and their lifetimes, which would smooth peaks and dips, are left out.", "A reflectance is a flat surface's at normal incidence, and the colour is that of its mirror reflection in daylight. They and ε are means over polarisations. The film is free-standing and has that mean ε, and the sunlight is AM1.5G. The sphere is far smaller than the wavelength, and a value for a range is a mean over photon energy. The dip is the lowest clear local minimum from 390 to 750 nm, and its place is only rough.", "The lowest plasmon is taken as the first energy at which ε₁ rises through zero with an ε₂ under 2, or under 5 if that zero is sharp. The strongest peak of energy loss can lie far higher. Over 8 eV ε₁ often grazes zero, so the plasmon can be many eV wide, and another zero could have counted. Its energy hasn't been tested against measurement."], "structure": {"cell": {"a": 8.28}, "sites": [["Ba", "4a", 0, 0, 0], ["Sr", "4b", 0.5, 0.5, 0.5], ["Mg", "4c", 0.25, 0.25, 0.25], ["Zn", "4d", 0.75, 0.75, 0.75]], "relaxed_in": "r²SCAN", "starting_structure": "a calculated one from the Alexandria database"}, "values": {"unscreened_plasma_energy_of_free_electrons_eV": 3.6, "lowest_plasmon_eV": 8.47, "interband_onset_eV": null, "reflectance_percent": {"450 nm": 49, "550 nm": 61, "633 nm": 57, "650 nm": 57}, "permittivity_at_633_nm": {"ε1": -5.6, "ε2": 12}, "dip_in_reflectance": {"wavelength_nm": 450, "reflectance_percent": 49}, "interband_ε2": {"0.5 eV": 65, "0.75 eV": 39, "1 eV": 18, "1.25 eV": 13, "1.5 eV": 12, "2 eV": 12, "3 eV": 5.6, "5 eV": 2.2}, "plasmonic_quality_−ε1/ε2_at_633_nm": 0.45, "colour_CIELAB": {"L*": 82, "a*": -7, "b*": 7, "C*": 10}, "sunlight_absorbed_by_an_opaque_piece_percent": 37, "daylight_through_a_10_nm_film_percent": 38, "absorption_of_a_small_sphere_in_water_um2_per_um3": {"400 to 700 nm": 34, "700 to 1350 nm": 8.7}, "mean_interband_ε2_from_800_to_2500_nm": 26}, "ground_state": {"method": "r²SCAN", "program": "dft", "energy_above_hull_meV_per_atom": 87, "magnetic_order": "none"}, "notes_on_the_results": {"notes": ["With the transitions between bands, the lowest plasmon lies at 8.47 eV, where the mean ε₁ rises through zero and ε₂, with the free electrons' part, is 0.48.", "Up to 8 eV, the mean ε₂ of the transitions between bands has local peaks of 5.4 at 4.0 eV and 2.0 at 6.3 eV. It is already over 1 at 0.3 eV, the lowest energy that is looked at, so no onset is given. A clear window, in which it stays under 1 just above the plasmon, is looked for only where the plasmon lies under 5 eV.", "Between 0.5 and 5 eV, a small sphere of it in water absorbs with its most prominent peak at 3.24 eV, where its cross-section for each volume is 83 μm² per μm³ and ε is −2.9 + 4.1i. By 5 eV that cross-section has risen further, to 188. The sphere's plasmon needs ε₁ near −3.5 and a small ε₂."]}, "run_times": {"this_property": ["r²SCAN single point with independent-particle optics (4 atoms, 432 k-points, 71 bands, k·p interpolation between the k-points): 24 s on 4 vCPUs (Intel Xeon)."]}}